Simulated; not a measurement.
{"formula": "Ca8Rh2Pt", "space_group": "Cm", "property": "Bader charges", "method": {"name": "r²SCAN, with Bader's analysis of the density", "program": "our DFT code", "known_error": "In our tests on over 100 crystals, our DFT code's and VASP's mean charges of an element differed by 0.01 e in the median, and by about 0.3 e at most, in perchlorates, where our DFT code's match a calculation with all the electrons."}, "notes": ["Sites are numbered by element in the order of the structure's list, and are given only where an element's atoms differ by 0.05 e or more.", "A Bader charge is not an oxidation state: in a salt it's usually smaller, and in an alloy it also counts how the atoms share the space.", "Our own script averages the atoms' charges, and gives any maximum of the density on a bond between two like atoms of a non-metal or metalloid to those atoms.", "Electrons between the atoms, as in an electride, count as an atom's unless the density has a maximum there.", "The values leave out spin–orbit coupling."], "structure": {"cell": {"a": 8.582, "b": 12.827, "c": 6.234, "beta": 109.56}, "sites": [["Ca", "2a", 0, 0, 0], ["Ca", "2a", 0.2838, 0, 0.603], ["Ca", "4b", 0.1307, 0.2901, 0.7841], ["Ca", "4b", 0.3469, 0.3665, 0.3778], ["Ca", "4b", 0.4317, 0.1362, 0.1803], ["Rh", "4b", 0.1497, 0.1857, 0.3121], ["Pt", "2a", 0.6334, 0, 0.9901]], "relaxed_in": "r²SCAN", "starting_structure": "a calculated one from the Alexandria database"}, "values": {"mean_charges_e": {"Ca": 1.13, "Rh": -3.16, "Pt": -2.7}, "charges_of_unlike_sites_e": {"Ca1": 1.18, "Ca2": 1.2, "Ca3": 1.21, "Ca4": 1.01, "Ca5": 1.1}, "mean_basin_volumes_Å3": {"Ca": 19.4, "Rh": 57.8, "Pt": 52.4}}, "ground_state": {"method": "r²SCAN", "program": "our DFT code", "energy_above_hull_meV_per_atom": 74, "magnetic_order": "none"}, "run_times": {"this_property": ["Our DFT code, r²SCAN single point with Bader charges (11 atoms, 288 k-points): 28 s on 16 vCPUs (AMD EPYC)."]}}